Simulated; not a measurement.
{"formula": "LaGa4", "space_group": "Imma", "property": "orbital make-up of the electronic states", "method": {"name": "r²SCAN, with Löwdin's projections of the states", "program": "our DFT code", "known_error": "In our tests on 61 crystals, our DFT code and VASP agreed within 0.05 eV on a centre and 1 point on a share nine times in ten, but another choice of orbitals often changes a share by 10 to 60% of itself, and typically moves a centre by 0.1 eV, or by 0.3 for an early metal's d and 0.7 for a metal's p."}, "notes": ["Our DFT code projects the states on free atoms' orbitals, made orthogonal by Löwdin's method, and our own script averages over energy, so counts and shares are approximate.", "A shell's centre is the mean energy of the middle 80% of its filled states, over all its element's atoms, and its marks are the means around their 10% and 90% points. Its count includes its share of the bonds, so a formally empty shell has one too.", "Energies are from the Fermi level, and states are counted down to −12 eV, or −17 for La 5d, Ga 4s and Ga 4p. A shell may have gaps between its marks, so its centre is a mean and needn't be a level. Weight in a distant band can pull a mark far out, and the centre too.", "Densities of states are of both spins, and are converged to about 5%, except beside narrow peaks and in dips. Those at the Fermi level are averaged over about 0.1 eV, so beside a steep edge they take in its tail.", "The rest of the states lies in shells that aren't named, such as most elements' outer s, or in no orbital, as between the atoms. Most metals' empty p shells aren't projected on, so their neighbours' counts and shares take in part of that weight.", "The d shell of La is wide enough to take in part of the neighbours' states, so its weight in the filled states and at the Fermi level can be too high.", "The f shell of La is empty in the free atom, so its count is mixed in from other states, and its weight in the filled states and at the Fermi level depends much on the projection."], "caution": "The crystal's structure or ground state is in some doubt; see the notes after the results.", "structure": {"cell": {"a": 4.475, "b": 6.673, "c": 13.809}, "sites": [["La", "4e", 0, 0.25, 0.3827], ["Ga", "4a", 0, 0, 0], ["Ga", "4e", 0, 0.25, 0.6097], ["Ga", "8h", 0, 0.054, 0.8027]], "relaxed_in": "r²SCAN", "starting_structure": "a calculated one from the Alexandria database"}, "values": {"filled_shells": {"La 5d": {"electrons_per_atom": 2.4, "centre_eV": -2.5, "lower_mark_eV": -6.6, "upper_mark_eV": -0.6}, "La 4f": {"electrons_per_atom": 0.2, "centre_eV": -1.54, "lower_mark_eV": -4.7, "upper_mark_eV": -0.1}, "Ga 4s": {"electrons_per_atom": 1.1, "centre_eV": -5.87, "lower_mark_eV": -9.5, "upper_mark_eV": -2.1}, "Ga 4p": {"electrons_per_atom": 1.8, "centre_eV": -3.35, "lower_mark_eV": -8.3, "upper_mark_eV": -0.8}}, "states_at_the_fermi_level_per_eV_per_atom": 0.42, "mean_states_per_eV_per_atom_in_ranges_from_the_fermi_level": {"−1.5 to 0 eV": 0.44, "−0.3 to 0 eV": 0.31, "0 to 0.3 eV": 0.42, "0 to 1.5 eV": 0.47}, "shares_at_the_fermi_level_percent": {"Ga 4p": 52, "La 5d": 20, "Ga 4s": 17, "La 4f": 8, "the rest": 3}, "states_at_the_fermi_level_per_eV_per_atom_of_its_element": {"La 5d": 0.42, "La 4f": 0.16, "Ga 4s": 0.091, "Ga 4p": 0.27}}, "ground_state": {"method": "r²SCAN", "program": "our DFT code", "energy_above_hull_meV_per_atom": 82, "magnetic_order": "none"}, "notes_on_the_results": {"notes": ["Within 1.5 eV of the Fermi level the density of states, per eV and atom and averaged over about 0.1 eV, is highest (0.78) at the lower end of that range. Within 1.5 eV of the Fermi level it is lowest (0.28) at −0.35 eV.", "The remaining notes are on the crystal's structure and ground state.", "Another structure of this formula, one built by analogy with a form of LaAl₄, in space group I4/mmm, lies 82 meV per atom below the crystal."]}, "run_times": {"this_property": ["Our DFT code, r²SCAN single point with density of states (10 atoms, 8×8×8 k-mesh, 16×16×16 k-mesh for the density of states): 37 s on 16 vCPUs (AMD EPYC)."]}}